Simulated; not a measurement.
{"formula": "SnBiP2", "space_group": "R-3m", "property": "optical response and colour of a metal", "method": {"name": "r²SCAN", "program": "dft", "known_error": "In our tests on 21 metals, its reflectance near 633 nm missed the measured one by 4 percentage points in the median, but by 19 to 28 in copper, TiN and AuAl₂, and in an earlier test by 38 in VN."}, "notes": ["The spectrum is that of independent particles, without local fields or spin–orbit coupling. The free electrons' damping isn't calculated, but taken as 0.1 eV. The transitions between bands are smeared by 0.1 eV, and their lifetimes, which would smooth peaks and dips, are left out.", "A reflectance is a flat surface's at normal incidence, and the colour is that of its mirror reflection in daylight. They and ε are means over polarisations. The film is free-standing and has that mean ε, and the sunlight is AM1.5G. The sphere is far smaller than the wavelength, and a value for a range is a mean over photon energy.", "The lowest plasmon is taken as the first energy at which ε₁ rises through zero with an ε₂ under 2, or under 5 if that zero is sharp. The strongest peak of energy loss can lie far higher. Over 8 eV ε₁ often grazes zero, so the plasmon can be many eV wide, and another zero could have counted. Its energy hasn't been tested against measurement."], "structure": {"cell": {"a": 4.01, "c": 19.765}, "sites": [["Sn", "3a", 0, 0, 0], ["Bi", "3b", 0, 0, 0.5], ["P", "6c", 0, 0, 0.255]], "relaxed_in": "r²SCAN", "starting_structure": "a calculated one from the Alexandria database"}, "values": {"unscreened_plasma_energy_of_free_electrons_eV": 6.84, "least_unscreened_plasma_energy_over_polarisations_eV": 6.63, "polarisation_of_plasmon_and_onset": "none, as they are those of the mean ε", "lowest_plasmon_eV": 16.7, "interband_onset_eV": 0.49, "reflectance_percent": {"450 nm": 82, "550 nm": 78, "633 nm": 77, "650 nm": 76}, "permittivity_at_633_nm": {"ε1": -27, "ε2": 51}, "interband_ε2": {"0.5 eV": 1.2, "0.75 eV": 35, "1 eV": 84, "1.25 eV": 44, "1.5 eV": 68, "2 eV": 48, "3 eV": 12, "5 eV": 2.3}, "plasmonic_quality_−ε1/ε2_at_633_nm": 0.54, "colour_CIELAB": {"L*": 91, "a*": 0, "b*": -2, "C*": 2}, "sunlight_absorbed_by_an_opaque_piece_percent": 24, "daylight_through_a_10_nm_film_percent": 7, "width_of_hyperbolic_range_eV": 0.0, "absorption_of_a_small_sphere_in_water_um2_per_um3": {"400 to 700 nm": 5.3, "700 to 1350 nm": 2.2}, "mean_interband_ε2_from_800_to_2500_nm": 50}, "ground_state": {"method": "r²SCAN", "program": "dft", "energy_above_hull_meV_per_atom": 111, "magnetic_order": "none"}, "notes_on_the_results": {"notes": ["The free electrons' plasma energy is 6.84 eV (6.6 across c and 7.2 along c). The mean ε₁ first rises through zero at 0.70 eV, but with an ε₂ of 35 that is too damped to count as a plasmon. The lowest zero that is sharp, or has little loss, is the plasmon at 16.70 eV.", "Up to 8 eV, the mean ε₂ of the transitions between bands has local peaks of 88 at 1.0 eV, 68 at 1.6 eV and 6.1 at 6.8 eV. It first reaches 1 at 0.49 eV. A clear window, in which it stays under 1 just above the plasmon, is looked for only where the plasmon lies under 5 eV.", "Between 0.5 and 5 eV, a small sphere of it in water absorbs with its most prominent peak at 1.28 eV, where its cross-section for each volume is 2.9 μm² per μm³ and ε is 3.0 + 46i for the polarisation that absorbs most. By 5 eV that cross-section has risen further, to 223. The sphere's plasmon needs ε₁ near −3.5 and a small ε₂.", "From 0.68 eV to 0.76 eV, ε₁ is negative for one polarisation and positive for another, and that is the widest of several such stretches. But to count as hyperbolic it has to be larger in size than ε₂ in both, and no such range is 0.05 eV wide. Within that stretch it comes nearest at 0.71 eV, where ε is 13 + 34i across c and −16 + 44i along c.", "The remaining notes are on the crystal's structure and ground state.", "Spin–orbit coupling takes the ground state's density of states at the Fermi level from 0.41 to 0.52 per eV per atom."]}, "run_times": {"this_property": ["r²SCAN single point with independent-particle optics (4 atoms, 864 k-points, 47 bands, k·p interpolation between the k-points): 30 s on 4 vCPUs (AMD EPYC)."]}}